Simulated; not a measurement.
{"molecule": "ZrF(NMe2)2", "what": "How bis(dimethylamido)fluorozirconium ionises, takes up an electron and breaks into ions, in the gas", "formula": "C4H12FN2Zr", "ligands": {"NMe2": "dimethylamido"}, "about": "Each species is calculated as one molecule in vacuum, in its lowest form found. Molecules are chosen to fill series, and some have never been made.", "series": ["The ions of MF(NMe2)2, in the gas", "The ions of Zr(NMe2)2X, in the gas", "The ions of ZrFX2, in the gas", "The ions of ZrFₙ(NMe2)2, in the gas", "The ions of ZrF₃₋ₙ(NMe2)ₙ, in the gas", "The ions of ZrF(NMe2)ₙ, in the gas", "Ions by the loss of F from MF(NMe2)2, in the gas", "Ions by the loss of X from Zr(NMe2)2X, in the gas", "Ions by the loss of F from ZrFX2, in the gas", "Ions by the loss of F from ZrF₃₋ₙ(NMe2)ₙ, in the gas", "Ions by the loss of F from ZrF(NMe2)ₙ, in the gas", "Ions by the loss of NMe2 from MF(NMe2)2, in the gas", "Ions by the loss of NMe2 from Zr(NMe2)2X, in the gas", "Ions by the loss of X from ZrFX2, in the gas", "Ions by the loss of NMe2 from ZrFₙ(NMe2)2, in the gas", "Ions by the loss of NMe2 from ZrF₃₋ₙ(NMe2)ₙ, in the gas"], "method": {"program": "PySCF 2.15.1, with density fitting. Our own code converges most of its orbitals, by direct minimisation, moves the atoms, and does some of its sums in a faster order.", "structures": "Relaxed in ωB97X-D3(BJ) and def2-TZVP (def2-SVP on C and H past 12 atoms), with core potentials beyond Kr, and with diffuse s and p functions for an anion. Differences of its forces gave the harmonic vibrations. Hirshfeld's charges and spins rest on spherical, spin-restricted Hartree–Fock atoms in their ground configurations, with fractional fillings.", "search": "A neutral's shapes, conformers and spins were searched with the learned potential OrbMol-v2, and then with DFT. Each ion was relaxed in its likely spins, first in def2-SVP, from the neutral's structure, from forms that the potential proposed and, with up to 8 atoms, from stretched and bent ones. NMe2⁺ also started with a hydrogen moved on to the radical's N, O or S. An ion is given in the lowest form that any start reached, even if its bonds changed. Other isomers weren't searched for, and may lie lower.", "energies": "Differences of single points on those structures, with all electrons and scalar relativity (X2C), in x2c-TZVPPall with diffuse s, p and d functions (on H, x2c-TZVPall with a diffuse s). Each electronic state is the lowest found in ωB97X-D3(BJ), and the other methods start from it. Open shells are unrestricted, and so is a singlet where that was found to lower it. The main method is ωB97M-V, whose VV10 term is added after convergence, and B2GP-PLYP is a double hybrid. Each species has the spin that is lowest in ωB97M-V, unless all three other functionals put another lower. PBE0, and r²SCAN more so, tend to spread a hole or an extra electron too widely, which makes such ions too stable. An anion counts only if it holds its electron, in ωB97M-V and at its own structure, since the energy of one that doesn't depends on the basis.", "shared_terms": "Every method's value includes the same spin–orbit shift, from two-component X2C with Boettger's screening, in a split-valence basis, with 30% exact and 70% non-collinear Slater exchange, whose spin part is scaled where a transition metal's spin would otherwise change. In tests that scaling itself lowered a state by up to 0.14 eV (2% of an ionisation energy), and which states had it isn't recorded. The shift can also miss much of a degenerate level's lowering, which matters most in small radicals of heavy metals. Adiabatic values and thresholds are for 0 K, with the same unscaled zero-point energies. Vertical ones have none. An affinity is positive where the anion lies below the neutral.", "neutrals_whose_search_was_refined_in_PBE0-D3(BJ)_in_dft": ["ZrF(NMe2)2", "Zr(NMe2)2", "NMe2"]}, "checks_against_measurements": ["On 24 measured vertical ionisation energies of transition metals' compounds (d⁰ and d¹⁰ halides and oxides, metallocenes and two carbonyls), ωB97M-V is off by a mean of 0.22 eV (2.3%), which passes the limit of 5% that was set beforehand, as do its trends. It had no case like this one, so this counts as unchecked.", "On 23 measured adiabatic ionisation energies of transition metals' compounds (small oxides, carbonyls, Cp compounds and three monofluorides), ωB97M-V is off by a mean of 0.22 eV (2.9%), which passes the limit of 5% that was set beforehand, as do its trends. It had no case like this one, so this counts as unchecked.", "On 36 measured adiabatic electron affinities of transition metals' compounds (mostly oxides and carbonyls, with only two halides), ωB97M-V is off by a mean of 0.20 eV (9.8%), which passes the limit of 12% that was set beforehand, as do its trends. It had no case like this one, so this counts as unchecked.", "On 14 measured vertical detachment energies (two thirds of them of metal halides' closed-shell anions), ωB97M-V is off by a mean of 0.13 eV (2.7%), but that is too few to judge. It gave no value for 1 more. Its mean signed error is -2.0%, and its largest is 0.22 eV. Its differences between related molecules are 17% off, and 5 of the 5 that are clearly not zero have the right sign. The other methods' mean errors are PBE0-D3(BJ) 11.1% on 14, r²SCAN-D4 15.0% on 14, B2GP-PLYP-D3(BJ) 5.4% on 14, CCSD(T) 1.2% on 14.", "On 16 measured thresholds of dissociative ionisation (of halomethanes, three hydrides and three carbonyls), ωB97M-V is off by a mean of 0.25 eV (2.1%), which passes the limit of 3% that was set beforehand, as do its trends. It had no case like this one, so this counts as unchecked.", "Vertical affinities and the other thresholds have no check of their own."], "check_of_the_search": "120 of these molecules, of up to 25 atoms, were drawn at random and calculated again from other starts, with twice the search. Of 63 main-group ones, 59 kept their ionisation energies and adiabatic affinity within 0.05 eV (about 0.5% of an ionisation energy), and in 1 a value changed by over 0.2 eV or only one search found the ion. Of 57 with a transition metal, 54 kept their ionisation energies and adiabatic affinity within 0.05 eV (about 0.5% of an ionisation energy), and in none a value changed by over 0.2 eV or only one search found the ion.", "check_in_a_second_code": "Psi4 1.11 repeated ωB97M-V's single points for 56 small molecules drawn at random, from its own first guess and with no search for the electronic state. Of 99 adiabatic ionisation energies and affinities, 88 agree within 0.02 eV (about 0.2% of an ionisation energy, or 1% of an affinity), and 9 differ by over 0.1 eV. In 8 of those Psi4's total energies are the higher, as they would be if it stopped in a higher state. The median difference is 0.3 meV. ", "doubts": ["Some of these results are doubtful; see the notes after them."], "ionisation": {"vertical_ionisation_energy": {"eV": {"ωB97M-V": 5.93, "PBE0-D3(BJ)": 5.92, "r²SCAN-D4": 5.9, "B2GP-PLYP-D3(BJ)": 5.85}, "agreement": "They agree on its sign, and span 0.08 eV (1% of ωB97M-V's).", "of_which_eV": {"spin–orbit": 0.0}}, "adiabatic_ionisation_energy": {"eV": {"ωB97M-V": 5.83, "PBE0-D3(BJ)": 5.83, "r²SCAN-D4": 5.84, "B2GP-PLYP-D3(BJ)": 5.78}, "agreement": "They agree on its sign, and span 0.06 eV (1% of ωB97M-V's).", "of_which_eV": {"zero-point": 0.05, "spin–orbit": 0.0}}, "the_ion's_relaxation_from_the_neutral's_structure_in_ωB97M-V_eV": -0.14, "the_orbital_that_is_emptied_in_ωB97M-V": {"percent_on": {"Zr 4d": 64, "Zr 5s": 32}, "rms_radius_Å": 1.7, "without_that_electron_it_is_a": "singlet"}}, "attachment": {"vertical_electron_affinity": {"eV": {"ωB97M-V": 0.19, "PBE0-D3(BJ)": 0.15, "r²SCAN-D4": 0.13, "B2GP-PLYP-D3(BJ)": 0.29}, "agreement": "They agree on its sign, and span 0.16 eV (84% of ωB97M-V's).", "of_which_eV": {"spin–orbit": 0.0}}, "adiabatic_electron_affinity": {"eV": {"ωB97M-V": 0.28, "PBE0-D3(BJ)": 0.22, "r²SCAN-D4": 0.2, "B2GP-PLYP-D3(BJ)": 0.35}, "agreement": "They agree on its sign, and span 0.15 eV (54% of ωB97M-V's).", "of_which_eV": {"zero-point": 0.06, "spin–orbit": 0.0}}, "anion's_vertical_detachment_energy": {"eV": {"ωB97M-V": 0.27, "PBE0-D3(BJ)": 0.22, "r²SCAN-D4": 0.19, "B2GP-PLYP-D3(BJ)": 0.35}, "agreement": "They agree on its sign, and span 0.16 eV (59% of ωB97M-V's).", "of_which_eV": {"spin–orbit": 0.0}}, "the_ion's_relaxation_from_the_neutral's_structure_in_ωB97M-V_eV": -0.04, "the_extra_electron's_orbital_in_the_relaxed_anion_in_ωB97M-V": {"percent_on": {"Zr 4d": 50, "Zr 5s": 41, "beyond the free atoms' filled and partly filled shells": 6}, "rms_radius_Å": 2.5, "without_that_electron_it_is_a": "doublet"}}, "breaking": {"a_threshold_is": "The least energy that an electron has to bring, for two parts at rest in their lowest forms. An ion can appear later than that, since no barrier or rate of breaking is calculated, and attachment happens only at the molecule's resonances, which aren't calculated either. A negative threshold means that the step gives out energy. To break a bond into neutrals or an ion pair, an electron usually has to excite the molecule first, which can take several eV more than the energy given. Only the breaks that are listed were calculated, and another, such as one within a ligand or the loss of H2 or HX, may need less.", "breaks": [{"parts": [{"species": "Zr(NMe2)2", "name": "bis(dimethylamido)zirconium", "spins": {"Zr(NMe2)2": "singlet", "Zr(NMe2)2⁺": "doublet", "Zr(NMe2)2⁻": "doublet"}, "in_ωB97M-V_eV": {"adiabatic ionisation energy": 5.49, "adiabatic electron affinity": 0.36}}, {"species": "F", "name": "fluorine atom", "spins": {"F": "doublet", "F⁺": "triplet", "F⁻": "singlet"}, "in_ωB97M-V_eV": {"adiabatic ionisation energy": 17.43, "adiabatic electron affinity": 3.34}}], "thresholds": [{"bond dissociation energy at 0 K": "ZrF(NMe2)2 → Zr(NMe2)2 + F", "eV": {"ωB97M-V": 6.92, "PBE0-D3(BJ)": 6.83, "r²SCAN-D4": 6.95, "B2GP-PLYP-D3(BJ)": 6.98}, "agreement": "They agree on its sign, and span 0.15 eV (2% of ωB97M-V's).", "of_which_eV": {"zero-point": -0.06, "spin–orbit": -0.02}}, {"dissociative ionisation": "e⁻ + ZrF(NMe2)2 → Zr(NMe2)2⁺ + F + 2 e⁻", "eV": {"ωB97M-V": 12.4, "PBE0-D3(BJ)": 12.24, "r²SCAN-D4": 12.38, "B2GP-PLYP-D3(BJ)": 12.31}, "agreement": "They agree on its sign, and span 0.16 eV (1% of ωB97M-V's).", "of_which_eV": {"zero-point": -0.03, "spin–orbit": 0.0}, "dissociation_energy_of_ZrF(NMe2)2⁺_into_these_in_ωB97M-V_eV": 6.57}, {"dissociative ionisation": "e⁻ + ZrF(NMe2)2 → Zr(NMe2)2 + F⁺ + 2 e⁻", "eV": {"ωB97M-V": 24.35, "PBE0-D3(BJ)": 24.26, "r²SCAN-D4": 24.47, "B2GP-PLYP-D3(BJ)": 24.35}, "agreement": "They agree on its sign, and span 0.21 eV (1% of ωB97M-V's).", "of_which_eV": {"zero-point": -0.06, "spin–orbit": -0.01}, "dissociation_energy_of_ZrF(NMe2)2⁺_into_these_in_ωB97M-V_eV": 18.52}, {"dissociative attachment": "e⁻ + ZrF(NMe2)2 → Zr(NMe2)2⁻ + F", "eV": {"ωB97M-V": 6.56, "PBE0-D3(BJ)": 6.51, "r²SCAN-D4": 6.64, "B2GP-PLYP-D3(BJ)": 6.66}, "agreement": "They agree on its sign, and span 0.15 eV (2% of ωB97M-V's).", "of_which_eV": {"zero-point": -0.11, "spin–orbit": 0.0}, "dissociation_energy_of_ZrF(NMe2)2⁻_into_these_in_ωB97M-V_eV": 6.84}, {"dissociative attachment": "e⁻ + ZrF(NMe2)2 → Zr(NMe2)2 + F⁻", "eV": {"ωB97M-V": 3.58, "PBE0-D3(BJ)": 3.61, "r²SCAN-D4": 3.66, "B2GP-PLYP-D3(BJ)": 3.63}, "agreement": "They agree on its sign, and span 0.08 eV (2% of ωB97M-V's).", "of_which_eV": {"zero-point": -0.06, "spin–orbit": -0.01}, "dissociation_energy_of_ZrF(NMe2)2⁻_into_these_in_ωB97M-V_eV": 3.86}, {"ion pair": "e⁻ + ZrF(NMe2)2 → Zr(NMe2)2⁺ + F⁻ + e⁻", "eV": {"ωB97M-V": 9.07, "PBE0-D3(BJ)": 9.02, "r²SCAN-D4": 9.09, "B2GP-PLYP-D3(BJ)": 8.96}, "agreement": "They agree on its sign, and span 0.13 eV (1% of ωB97M-V's).", "of_which_eV": {"zero-point": -0.03, "spin–orbit": 0.0}}]}, {"parts": [{"species": "ZrF(NMe2)", "name": "(dimethylamido)fluorozirconium", "spins": {"ZrF(NMe2)": "triplet", "ZrF(NMe2)⁺": "doublet", "ZrF(NMe2)⁻": "doublet"}, "in_ωB97M-V_eV": {"adiabatic ionisation energy": 6.0, "adiabatic electron affinity": 0.77}}, {"species": "NMe2", "name": "dimethylaminyl radical", "spins": {"NMe2": "doublet", "NMe2⁺": "singlet", "NMe2⁻": "singlet"}, "in_ωB97M-V_eV": {"adiabatic ionisation energy, to NMe2⁺ (rearranged)": 5.76, "adiabatic electron affinity": 0.47}, "notes": ["NMe2⁺ has 1 stretched or broken C–H bond (1.97 Å) and 1 new N–H contact at a bonding distance (1.02 Å).", "In the search's def2-SVP, the lowest form with the neutral's bonds is a triplet 3.2 eV higher, which may not be a minimum."]}], "thresholds": [{"bond dissociation energy at 0 K": "ZrF(NMe2)2 → ZrF(NMe2) + NMe2", "eV": {"ωB97M-V": 4.07, "PBE0-D3(BJ)": 3.94, "r²SCAN-D4": 3.86, "B2GP-PLYP-D3(BJ)": 4.17}, "agreement": "They agree on its sign, and span 0.31 eV (8% of ωB97M-V's).", "of_which_eV": {"zero-point": -0.11, "spin–orbit": -0.01}}, {"dissociative ionisation": "e⁻ + ZrF(NMe2)2 → ZrF(NMe2)⁺ + NMe2 + 2 e⁻", "eV": {"ωB97M-V": 10.07, "PBE0-D3(BJ)": 10.02, "r²SCAN-D4": 9.91, "B2GP-PLYP-D3(BJ)": 10.18}, "agreement": "They agree on its sign, and span 0.27 eV (3% of ωB97M-V's).", "of_which_eV": {"zero-point": -0.11, "spin–orbit": 0.0}, "dissociation_energy_of_ZrF(NMe2)2⁺_into_these_in_ωB97M-V_eV": 4.24}, {"dissociative ionisation": "e⁻ + ZrF(NMe2)2 → ZrF(NMe2) + NMe2⁺ (rearranged) + 2 e⁻", "eV": {"ωB97M-V": 9.83, "PBE0-D3(BJ)": 9.83, "r²SCAN-D4": 9.85, "B2GP-PLYP-D3(BJ)": 9.9}, "agreement": "They agree on its sign, and span 0.07 eV (1% of ωB97M-V's).", "of_which_eV": {"zero-point": 0.04, "spin–orbit": -0.01}, "dissociation_energy_of_ZrF(NMe2)2⁺_into_these_in_ωB97M-V_eV": 4.0}, {"dissociative attachment": "e⁻ + ZrF(NMe2)2 → ZrF(NMe2)⁻ + NMe2", "eV": {"ωB97M-V": 3.3, "PBE0-D3(BJ)": 3.35, "r²SCAN-D4": 3.3, "B2GP-PLYP-D3(BJ)": 3.48}, "agreement": "They agree on its sign, and span 0.18 eV (5% of ωB97M-V's).", "of_which_eV": {"zero-point": -0.15, "spin–orbit": -0.01}, "dissociation_energy_of_ZrF(NMe2)2⁻_into_these_in_ωB97M-V_eV": 3.58}, {"dissociative attachment": "e⁻ + ZrF(NMe2)2 → ZrF(NMe2) + NMe2⁻", "eV": {"ωB97M-V": 3.6, "PBE0-D3(BJ)": 3.54, "r²SCAN-D4": 3.45, "B2GP-PLYP-D3(BJ)": 3.71}, "agreement": "They agree on its sign, and span 0.26 eV (7% of ωB97M-V's).", "of_which_eV": {"zero-point": -0.19, "spin–orbit": -0.01}, "dissociation_energy_of_ZrF(NMe2)2⁻_into_these_in_ωB97M-V_eV": 3.88}, {"ion pair": "e⁻ + ZrF(NMe2)2 → ZrF(NMe2)⁻ + NMe2⁺ (rearranged) + e⁻", "eV": {"ωB97M-V": 9.05, "PBE0-D3(BJ)": 9.24, "r²SCAN-D4": 9.29, "B2GP-PLYP-D3(BJ)": 9.21}, "agreement": "They agree on its sign, and span 0.24 eV (3% of ωB97M-V's).", "of_which_eV": {"zero-point": 0.0, "spin–orbit": -0.01}}]}], "notes": ["In ωB97M-V the lowest dissociative ionisation here is e⁻ + ZrF(NMe2)2 → ZrF(NMe2) + NMe2⁺ (rearranged) + 2 e⁻, at 9.83 eV. It's the lowest in the other methods too.", "Of the thresholds given, the lowest whose ion keeps its own bonds is e⁻ + ZrF(NMe2)2 → ZrF(NMe2)⁺ + NMe2 + 2 e⁻, at 10.07 eV.", "In ωB97M-V the lowest dissociative attachment here is e⁻ + ZrF(NMe2)2 → ZrF(NMe2)⁻ + NMe2, at 3.30 eV. It's the lowest in the other methods too."]}, "structures": [{"species": "ZrF(NMe2)2", "spin": "doublet", "⟨S²⟩_in_ωB97M-V": 0.75, "in_ωB97X-D3(BJ)": {"parts": [{"part": "Zr", "count": 1, "Hirshfeld_charge_e": 0.57, "Hirshfeld_spin": 0.95}, {"part": "F", "count": 1, "distances_Å": {"Zr–F": 1.94}, "Hirshfeld_charge_e": -0.32, "Hirshfeld_spin": 0.01}, {"part": "NMe2", "count": 2, "distances_Å": {"Zr–N": 2.026}, "Hirshfeld_charge_e": -0.13, "Hirshfeld_spin": 0.02}], "angles_degrees": {"F–Zr–N": [119], "N–Zr–N": [122]}, "zero_point_energy_eV": 4.503, "atoms_Å": "Zr 0.000 0.000 0.000; F -1.496 -0.784 0.955; C 1.857 2.553 0.116; N 0.761 1.766 0.638; C 0.133 2.369 1.803; H 1.523 3.560 -0.200; H 2.660 2.687 0.867; H 2.306 2.063 -0.763; H -0.695 1.738 2.170; H 0.849 2.491 2.638; H -0.290 3.365 1.571; C 0.126 -2.223 -1.979; N 0.757 -0.966 -1.612; C 1.854 -0.608 -2.486; H -0.702 -2.461 -1.288; H -0.298 -2.187 -3.001; H 0.840 -3.068 -1.939; H 1.519 -0.490 -3.535; H 2.305 0.348 -2.174; H 2.654 -1.373 -2.473"}}, {"species": "ZrF(NMe2)2⁺", "spin": "singlet", "spins_relaxed": ["singlet", "triplet"], "starts_relaxed": {"by the learned potential": 29, "by DFT": 3}, "in_ωB97X-D3(BJ)": {"parts": [{"part": "Zr", "count": 1, "Hirshfeld_charge_e": 1.07}, {"part": "F", "count": 1, "distances_Å": {"Zr–F": 1.898}, "Hirshfeld_charge_e": -0.25}, {"part": "NMe2", "count": 2, "distances_Å": {"Zr–N": 1.964}, "Hirshfeld_charge_e": 0.09}], "angles_degrees": {"F–Zr–N": [117], "N–Zr–N": [118]}, "zero_point_energy_eV": 4.551, "atoms_Å": "Zr 0.000 0.000 0.000; F -1.620 -0.345 0.928; C 1.786 2.492 -0.629; N 0.730 1.819 0.121; C 0.083 2.681 1.120; H 1.378 3.349 -1.189; H 2.570 2.860 0.053; H 2.254 1.803 -1.349; H -0.710 2.131 1.659; H 0.816 3.036 1.863; H -0.385 3.555 0.639; C -0.651 -2.094 -1.923; N 0.296 -1.002 -1.662; C 1.291 -0.827 -2.716; H -1.382 -2.185 -1.100; H -1.214 -1.909 -2.852; H -0.121 -3.057 -2.016; H 0.803 -0.574 -3.672; H 1.990 -0.015 -2.463; H 1.874 -1.752 -2.854"}}, {"species": "ZrF(NMe2)2⁻", "spin": "singlet", "spins_relaxed": ["singlet", "triplet"], "electronic_energies_of_other_low_spins_over_this_one_eV": {"triplet": {"ωB97M-V": 0.5, "PBE0-D3(BJ)": 0.41, "r²SCAN-D4": 0.38, "B2GP-PLYP-D3(BJ)": 0.67}}, "starts_relaxed": {"by the learned potential": 50, "by DFT": 6}, "in_ωB97X-D3(BJ)": {"parts": [{"part": "Zr", "count": 1, "Hirshfeld_charge_e": 0.07}, {"part": "F", "count": 1, "distances_Å": {"Zr–F": 1.962}, "Hirshfeld_charge_e": -0.35}, {"part": "NMe2", "count": 2, "distances_Å": {"Zr–N": 2.063}, "Hirshfeld_charge_e": -0.36}], "angles_degrees": {"F–Zr–N": [118], "N–Zr–N": [124]}, "zero_point_energy_eV": 4.445, "atoms_Å": "Zr 0.000 0.000 0.000; F -1.492 -0.824 0.971; C 1.811 2.604 0.192; N 0.720 1.808 0.687; C 0.072 2.408 1.829; H 1.479 3.614 -0.138; H 2.605 2.751 0.957; H 2.286 2.118 -0.677; H -0.761 1.774 2.182; H 0.768 2.539 2.687; H -0.357 3.406 1.593; C 0.112 -2.239 -2.010; N 0.751 -0.997 -1.642; C 1.841 -0.660 -2.517; H -0.721 -2.468 -1.321; H -0.316 -2.205 -3.036; H 0.813 -3.102 -1.970; H 1.511 -0.536 -3.573; H 2.308 0.290 -2.210; H 2.640 -1.435 -2.511"}}], "notes_on_the_results": {"doubts": ["The methods disagree on the spin of Zr(NMe2)2: the triplet is lower in r²SCAN-D4, by up to 0.03 eV. The relaxed Zr(NMe2)2 is taken as the singlet in every method.", "In ωB97M-V, Zr(NMe2)2 is a mixture of spins (⟨S²⟩ is 0.52, against 0.00 for a pure singlet), and no energy is corrected for that.", "In the reference determinant of B2GP-PLYP-D3(BJ), Zr(NMe2)2⁻ is a mixture of spins (⟨S²⟩ is 0.98, against 0.75 for a pure doublet), which makes B2GP-PLYP-D3(BJ) less sure.", "The methods disagree on the spin of ZrF(NMe2): the singlet is lower in ωB97M-V, by up to 0.04 eV. The relaxed ZrF(NMe2) is taken as the triplet in every method."]}, "run_times": ["ωB97X-D3(BJ) relaxations of a neutral species, with its vibrations, and its single points in four functionals and with spin–orbit coupling, and its ions at that structure, its Hartree–Fock orbitals and its dipole in small fields, in PySCF, 3 runs (11 to 20 atoms): 1,091 to 1,923 s each on 8 vCPUs (AMD EPYC, Intel Xeon).", "search over the ions' shapes, conformers and spins, with the learned potential OrbMol-v2, 4 runs (9 to 20 atoms): 53 to 119 s each on 4 vCPUs (AMD EPYC, Intel Xeon).", "ωB97X-D3(BJ) relaxations of a cation, with its vibrations, and its single points in four functionals and with spin–orbit coupling, in PySCF, 3 runs (11 to 20 atoms): 747 to 1,112 s each on 8 vCPUs (AMD EPYC).", "ωB97X-D3(BJ) relaxations of an anion, with its vibrations, and its single points in four functionals and with spin–orbit coupling, in PySCF, 3 runs (11 to 20 atoms): 1,381 to 3,125 s each on 8 vCPUs (AMD EPYC, Intel Xeon).", "ωB97X-D3(BJ) relaxations of a neutral species, with its vibrations, and its single points in four functionals and with spin–orbit coupling, and its ions at that structure, its Hartree–Fock orbitals and its dipole in small fields, in PySCF, 2 runs (1 to 9 atoms): 14 to 333 s each on 4 vCPUs (AMD EPYC).", "ωB97X-D3(BJ) relaxations of a cation, with its vibrations, and its single points in four functionals and with spin–orbit coupling, in PySCF, 2 runs (1 to 9 atoms): 10 to 185 s each on 4 vCPUs (AMD EPYC, Intel Xeon).", "ωB97X-D3(BJ) relaxations of an anion, with its vibrations, and its single points in four functionals and with spin–orbit coupling, in PySCF, 2 runs (1 to 9 atoms): 13 to 236 s each on 4 vCPUs (AMD EPYC).", "search over shapes, conformers and spins, with the learned potential OrbMol-v2 (11 atoms): 35 s on 4 vCPUs (AMD EPYC)."]}